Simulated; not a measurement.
{"formula": "LaInF6", "space_group": "Fm-3m", "property": "electronic permittivity and Born charges", "method": {"name": "HSE06 perturbation theory, with the ions held, on the structure from r²SCAN", "program": "dft", "known_error": "In our tests of HSE06 on 19 crystals without moments, the electronic permittivity was typically 2% from the measured one, and at worst 35% too low."}, "notes": ["The indices and the reflectance, at normal incidence, hold well below the gap and above the vibrations, and the polarisability is by Clausius and Mossotti's relation.", "Tensors have x along a and y in the plane of a and b, and a Born tensor is that of the atom at its site's listed position, with a row for each direction of the field.", "The structure's stability wasn't tested in HSE06.", "The remaining notes are on the crystal's structure and ground state.", "The gap of a halide in r²SCAN is typically 25 to 35% too narrow, by our tests."], "values": {"electronic_permittivity": 1.9, "refractive_index": 1.38, "principal_refractive_indices": [1.377, 1.377, 1.377], "birefringence": 0.0, "reflectance_below_the_gap": 0.025, "electronic_polarisability_Å3_per_formula_unit": 9.4, "electronic_permittivity_tensor": [[1.9, 0, 0], [0, 1.9, 0], [0, 0, 1.9]], "born_charges_e": [{"site": "La", "mean": 3.87}, {"site": "In", "mean": 3.36}, {"site": "F", "mean": -1.21, "tensor": [[-2.27, 0, 0], [0, -0.67, 0], [0, 0, -0.67]]}]}, "structure": {"cell": {"a": 8.814}, "sites": [["La", "4a", 0, 0, 0], ["In", "4b", 0.5, 0.5, 0.5], ["F", "24e", 0.2644, 0, 0]], "relaxed_in": "r²SCAN", "starting_structure": "a calculated one from the Alexandria database"}, "ground_state": {"method": "r²SCAN", "program": "dft", "energy_above_hull_meV_per_atom": 93, "magnetic_order": "none"}, "run_times": {"this_property": ["HSE06 single point (8 atoms, 16 k-points): 4 s on 16 vCPUs (AMD EPYC).", "HSE06 DFPT permittivity and Born charges with their ground state (8 atoms, 16 k-points, further k-points of its own for the field's response): 40 s on 16 vCPUs (Intel Xeon).", "Together these used 12 vCPU-minutes."]}}